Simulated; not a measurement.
{"formula": "ScCoZn11", "space_group": "C2/m", "property": "relaxed structure and formation energy", "method": {"name": "r²SCAN", "program": "dft", "known_error": "On magnetic metals in our tests, it missed measured formation enthalpies by 0.08 eV per atom and volumes by 2% on average. Its competing phases and elements may have used any of our builds. Put on one zero, their energies agreed within 0.13 meV per atom in nine of ten, but about one magnetic run in fifty ended in another state."}, "notes": ["A learned potential took the relaxation's first steps, and DFT finished it. No distortion of lower symmetry was looked for, except any that an order of spins or orbitals brings, so the crystal may be unstable against one.", "The hull is built from a list of measured and predicted phases of these elements, in the same method. Most of those were relaxed by a learned potential and then loosely by DFT, which in a few left the potential's cell as it was.", "In our tests the cohesive energies of 22 transition metals missed by 0.4 eV per atom on average, and a compound carries its elements' errors in proportion.", "The states at the Fermi level are averaged over about 0.1 eV.", "A label such as Zn1 counts that element's sites, in the structure's order.", "The formation energy is relative to hcp Sc (ferromagnetic in r²SCAN, unlike the real metal; the moments lower that metal by about 40 meV per Sc atom), ferromagnetic fcc Co (lower in r²SCAN than its usual form) and hcp Zn.", "Our list of phases has no other structure of this formula, so none was compared.", "r²SCAN puts the magnetic metals Cr, Fe and Co too low in energy beside many of their compounds, so one that has been made can seem unstable, most of all where that element is among its competing phases. In our tests, the formation energies of CoSb, Co₂P, Zr₂Co, HfCo₂, FeGe, FeSi and Cr₃Si lay about 0.1 to 0.2 eV per atom above measured ones, but those of Pt's alloys with Cr or Fe (CrPt₃, FePt, FePt₃ and Fe₃Pt) lay about as far below.", "r²SCAN can give a metal moments that are too large, or that the real one lacks, and can choose the wrong order."], "structure": {"cell": {"a": 4.999, "b": 12.323, "c": 6.53, "beta": 111.98}, "sites": [["Sc", "2a", 0, 0, 0], ["Co", "2c", 0, 0, 0.5], ["Zn", "2d", 0, 0.5, 0.5], ["Zn", "4e", 0.25, 0.25, 0], ["Zn", "8j", 0.1157, 0.3945, 0.2163], ["Zn", "8j", 0.1605, 0.1706, 0.3557]], "relaxed_in": "r²SCAN", "before_relaxation": {"source": "a calculated one from the Alexandria database", "space_group": "C2/m", "cell": {"a": 5.073, "b": 12.466, "c": 6.61, "beta": 111.75}, "sites": [["Sc", "2a", 0, 0, 0], ["Co", "2c", 0, 0, 0.5], ["Zn", "2d", 0, 0.5, 0.5], ["Zn", "4e", 0.25, 0.25, 0], ["Zn", "8j", 0.1162, 0.3953, 0.2154], ["Zn", "8j", 0.1589, 0.1691, 0.3545]]}}, "values": {"formation_energy_eV_per_atom": -0.153, "energy_above_hull_meV_per_atom": 20, "cohesive_energy_eV_per_atom": 2.07, "band_gap_eV": 0.0, "states_at_fermi_level_per_eV_per_atom": 0.37, "unenhanced_sommerfeld_coefficient_mJ_per_K2_per_mol_of_atoms": 0.88, "density_g_per_cm3": 7.33, "volume_Å3_per_atom": 14.35, "magnetic_order": "antiferromagnetic", "kind_of_order_is_decided_in_this_method": true, "net_moment_μB_per_formula_unit": 0.0, "dimensions_of_bonding": 3, "is_polar": false, "nearest_neighbours_Å": {"Co–Zn": 2.48, "Zn–Zn": 2.5, "Sc–Zn": 3.01}, "neighbours": {"Sc": "18 Zn at 3.01 to 3.32 Å and 2 Co at 3.27 Å", "Co": "10 Zn (4 at 2.48, 2 at 2.50 and 4 at 2.55 Å) and 2 Sc at 3.27 Å [icosahedron]", "Zn1": "2 Co at 2.50 Å, 8 Zn (4 at 2.50 and 4 at 2.64 Å) and 2 Sc at 3.29 Å [icosahedron]", "Zn2": "10 Zn at 2.50 to 2.71 Å and 2 Sc at 3.32 Å [icosahedron]", "Zn3": "1 Co at 2.48 Å, 9 Zn at 2.50 to 2.89 Å and 2 Sc at 3.07 and 3.15 Å [distorted icosahedron]", "Zn4": "1 Co at 2.55 Å, 12 Zn at 2.63 to 3.21 Å and 1 Sc at 3.01 Å"}, "lowest_mixture_of_other_formulas": [{"formula": "Sc2Zn17", "space_group": "R-3m", "share_of_atoms": 0.731, "formation_energy_eV_per_atom": -0.212, "structure_is_by_analogy": true}, {"formula": "Co2Zn3", "space_group": "P4_132", "share_of_atoms": 0.144, "formation_energy_eV_per_atom": -0.069, "structure_is_from": "our own calculations"}, {"formula": "Co2Zn11", "space_group": "I-43m", "share_of_atoms": 0.125, "formation_energy_eV_per_atom": -0.065, "structure_is_from": "the Materials Project"}], "energy_above_that_mixture_meV_per_atom": 20}, "run_times": {"relaxation_and_ground_state": ["The learned potential PET-OMat, first guess at the structure, which DFT may not use (13 atoms): 7 s on 4 vCPUs (AMD EPYC).", "r²SCAN single point, 2 runs (13 atoms): 16 s (192 k-points, light settings) and 22 s (48 k-points, spin-polarised) on 4 vCPUs (AMD EPYC).", "r²SCAN single point, 9 runs (spin-polarised): from 11 s (13 atoms, 192 k-points, light settings) to 84 s (52 atoms, 48 k-points, light settings) on 16 vCPUs (AMD EPYC), summing to 5.4 min.", "r²SCAN relaxation, 4 runs (spin-polarised): from 32 s (13 atoms, 240 k-points, 5 steps) to 2.0 min (26 atoms, 240 k-points, 4 steps) on 16 vCPUs (AMD EPYC), summing to 4.4 min.", "r²SCAN single point with band energies (26 atoms, 240 k-points, bands at 186 k-points, spin-polarised): 2.7 min on 16 vCPUs (AMD EPYC).", "Together these used 3.4 vCPU-hours."]}}